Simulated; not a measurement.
{"formula": "Ca5Cu2Rh2O12", "space_group": "P1", "property": "orbital make-up of the electronic states", "method": {"name": "r²SCAN+U (U = 3 eV on Cu), with Löwdin's projections of the states", "program": "our DFT code", "known_error": "In our tests on eleven compounds of Cr to Ni, VASP's U, which acts on other orbitals than our DFT code's, gave the d states 1 to 9 points more of the valence edge, in one made the lowest empty state another band's, and moved the d states' centre up by up to 0.4 eV and the anion's p down by up to 0.6 in the five where those were compared, while another choice of orbitals often changes a share by 10 to 60% of itself."}, "notes": ["Our DFT code projects the states on free atoms' orbitals, made orthogonal by Löwdin's method, and our own script averages over energy, so counts and shares are approximate.", "A shell's centre is the mean energy of the middle 80% of its filled states, over all its element's atoms, and its marks are the means around their 10% and 90% points. Its count includes its share of the bonds, so a formally empty shell has one too.", "What a shell has below the lowest energy that is counted, as in the 2s bands of N, O and F, is left out, so its count can be short.", "Energies are from the valence-band top, and states are counted down to −12 eV. A shell may have gaps between its marks, so its centre is a mean and needn't be a level. Weight in a distant band can pull a mark far out, and the centre too.", "The U lowers the filled states of the shell that it acts on and raises the empty ones, so these figures depend on its size.", "The shares of the highest filled and the lowest empty state are means over any states that are degenerate with them. Those within 0.3 eV can differ, since a flatter band nearby can outweigh that state.", "The rest of the states lies in shells that aren't named, such as most elements' outer s, or in no orbital, as between the atoms. Most metals' empty p shells aren't projected on, so their neighbours' counts and shares take in part of that weight.", "The empty d shell of Ca is projected on for the shares, and not for the counts.", "The d shell of Ca is wide enough to take in part of the neighbours' states, so its weight in the filled states can be too high.", "The remaining notes are on the crystal's structure and ground state.", "r²SCAN+U can choose the wrong magnetic order, or give one to a crystal that really has none.", "Where Cu is beyond divalent, the gap and the moments can be false: r²SCAN with a U gave both to LaCuO₃, whose films are paramagnetic metals (Wang et al., arXiv:2504.07369, 2025)."], "caution": "The crystal's structure or ground state is in some doubt; see the notes after the results.", "structure": {"cell": {"a": 6.462, "b": 6.407, "c": 6.4, "alpha": 92.33, "beta": 91.01, "gamma": 91.82}, "sites": [["Ca", "1a", 0, 0, 0], ["Ca", "1a", 0.1144, 0.8702, 0.4982], ["Ca", "1a", 0.4845, 0.2106, 0.784], ["Ca", "1a", 0.616, 0.7055, 0.6441], ["Ca", "1a", 0.8544, 0.489, 0.1319], ["Cu", "1a", 0.4757, 0.7643, 0.2119], ["Cu", "1a", 1.0017, 0.4121, 0.5636], ["Rh", "1a", 0.2346, 0.6011, 0.8873], ["Rh", "1a", 0.727, 0.0977, 0.3839], ["O", "1a", 0.0187, 0.1893, 0.3494], ["O", "1a", 0.1552, 0.3265, 0.9445], ["O", "1a", 0.1771, 0.7189, 0.174], ["O", "1a", 0.2892, 0.5079, 0.6005], ["O", "1a", 0.301, 0.8897, 0.8184], ["O", "1a", 0.4487, 0.9796, 0.4344], ["O", "1a", 0.528, 0.5685, 0.9742], ["O", "1a", 0.6816, 0.1612, 0.1011], ["O", "1a", 0.709, 0.3885, 0.4935], ["O", "1a", 0.7704, 0.7996, 0.2939], ["O", "1a", 0.8014, 0.029, 0.67], ["O", "1a", 0.9489, 0.6418, 0.7835]], "relaxed_in": "r²SCAN+U (U = 3 eV on Cu)", "starting_structure": "a calculated one from the Materials Project"}, "values": {"filled_shells": {"Cu 3d": {"electrons_per_atom": 9.2, "centre_eV": -3.84, "lower_mark_eV": -5.8, "upper_mark_eV": -1.9}, "Rh 4d": {"electrons_per_atom": 6.7, "centre_eV": -4.26, "lower_mark_eV": -6.1, "upper_mark_eV": -0.6}, "O 2p": {"electrons_per_atom": 5.1, "centre_eV": -2.79, "lower_mark_eV": -5.6, "upper_mark_eV": -0.9}}, "shares_within_0.3_eV_of_the_valence_band_top_percent": {"O 2p": 53, "Rh 4d": 35, "Cu 3d": 7, "Ca 3d": 2, "the rest": 3}, "shares_within_0.3_eV_of_the_conduction_band_bottom_percent": {"Rh 4d": 47, "O 2p": 46, "Ca 3d": 3, "Cu 3d": 1, "the rest": 3}, "shares_of_the_highest_filled_state_percent": {"O 2p": 52, "Rh 4d": 42, "Cu 3d": 3, "Ca 3d": 1, "the rest": 2}, "shares_of_the_lowest_empty_state_percent": {"Rh 4d": 46, "O 2p": 45, "Ca 3d": 4, "Cu 3d": 2, "the rest": 3}}, "ground_state": {"method": "r²SCAN+U", "program": "our DFT code", "energy_above_hull_meV_per_atom": 82, "magnetic_order": "ferrimagnetic"}, "notes_on_the_results": {"notes": ["The remaining notes are on the crystal's structure and ground state.", "Its opposed Cu and Rh moments are equal, as in an antiferromagnet, and it counts as ferrimagnetic only because no symmetry relates their sites.", "The electrons with a U may settle in several states, and this is the lowest that a search found in this cell.", "The crystal has moments on Rh, which has no U, and in our tests on such compounds the gap in r²SCAN+U was typically a third of HSE06's.", "The ground state leaves out spin–orbit coupling, which is strong on Rh, and can change or remove the moments, and with them the order and any gap."]}, "run_times": {"this_property": ["Our DFT code, r²SCAN+U single point with density of states, 2 runs (21 atoms, 5×5×5 k-mesh, 9×9×9 k-mesh for the density of states, spin-polarised): 7.2 to 10 min each on 16 vCPUs (AMD EPYC).", "Of these, the runs added for the analysis of the shells (methods run: r²SCAN+U) used 2.7 vCPU-hours.", "Of these, the runs added for the analysis of the band edges (methods run: r²SCAN+U) used 1.9 vCPU-hours.", "A calculation may also rest on runs that weren't added for it."]}}